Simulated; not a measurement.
{"formula": "MgNbFe4", "space_group": "F-43m", "property": "orbital make-up of the electronic states", "method": {"name": "r²SCAN, with Löwdin's projections of the states", "program": "our DFT code", "known_error": "In our tests on 61 crystals, our DFT code and VASP agreed within 0.05 eV on a centre and 1 point on a share nine times in ten, but another choice of orbitals often changes a share by 10 to 60% of itself, and typically moves a centre by 0.1 eV, or by 0.3 for an early metal's d and 0.7 for a metal's p."}, "notes": ["Our DFT code projects the states on free atoms' orbitals, made orthogonal by Löwdin's method, and our own script averages over energy, so counts and shares are approximate.", "A shell's centre is the mean energy of the middle 80% of its filled states, over all its element's atoms, and its marks are the means around their 10% and 90% points. Its count includes its share of the bonds, so a formally empty shell has one too.", "Energies are from the Fermi level, and states are counted down to −12 eV, or −17 for Nb 4d. A shell may have gaps between its marks, so its centre is a mean and needn't be a level. Weight in a distant band can pull a mark far out, and the centre too.", "Densities of states are of both spins, and are converged to about 5%, except beside narrow peaks and in dips. Those at the Fermi level are averaged over about 0.1 eV, so beside a steep edge they take in its tail.", "The rest of the states lies in shells that aren't named, such as most elements' outer s, or in no orbital, as between the atoms. Most metals' empty p shells aren't projected on, so their neighbours' counts and shares take in part of that weight.", "The remaining notes are on the crystal's structure and ground state.", "r²SCAN puts the magnetic metals Cr, Fe and Co too low in energy beside many of their compounds, so one that has been made can seem unstable, most of all where that element is among its competing phases.", "r²SCAN can give a metal moments that are too large, or that the real one lacks, and can choose the wrong order."], "structure": {"cell": {"a": 6.869}, "sites": [["Mg", "4a", 0, 0, 0], ["Nb", "4c", 0.25, 0.25, 0.25], ["Fe", "16e", 0.6258, 0.6258, 0.6258]], "relaxed_in": "r²SCAN", "starting_structure": "a calculated one from the Open Quantum Materials Database"}, "values": {"filled_shells": {"Nb 4d": {"electrons_per_atom": 4.5, "centre_eV": -2.44, "lower_mark_eV": -4.5, "upper_mark_eV": -0.7}, "Fe 3d": {"electrons_per_atom": 6.8, "centre_eV": -2.38, "lower_mark_eV": -4.2, "upper_mark_eV": -0.7}}, "states_at_the_fermi_level_per_eV_per_atom": 0.33, "mean_states_per_eV_per_atom_in_ranges_from_the_fermi_level": {"−1.5 to 0 eV": 1.16, "−0.3 to 0 eV": 0.52, "0 to 0.3 eV": 0.42, "0 to 1.5 eV": 0.7}, "shares_at_the_fermi_level_percent": {"Fe 3d": 54, "Nb 4d": 19, "the rest": 27}, "states_at_the_fermi_level_per_eV_per_atom_of_its_element": {"Nb 4d": 0.37, "Fe 3d": 0.27}}, "ground_state": {"method": "r²SCAN", "program": "our DFT code", "energy_above_hull_meV_per_atom": 41, "magnetic_order": "ferrimagnetic"}, "notes_on_the_results": {"notes": ["Within 1.5 eV of the Fermi level the density of states, per eV and atom and averaged over about 0.1 eV, is highest (1.90) at −1.30 eV. It stays above half of that from −1.63 to −0.78 eV, which reaches beyond those 1.5 eV. Within 1.5 eV of the Fermi level it is lowest (0.33) at the Fermi level."]}, "run_times": {"this_property": ["Our DFT code, r²SCAN single point with density of states (6 atoms, 9×9×9 k-mesh, 17×17×17 k-mesh for the density of states, spin-polarised): 73 s on 4 vCPUs (AMD EPYC)."]}}